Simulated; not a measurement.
{"material": "amorphous Si₈₂B₁₈ oxynitride with 25% N", "nominal_atomic_percent": {"B": 6.67, "N": 15.73, "O": 47.2, "Si": 30.4}, "how_its_cells_were_made": "The learned potential PET-MAD-S 1.6 cooled 6 melts of about 98 atoms (starting temperature 4000 to 4400 K) at 110 to 120 K/ps, with its pressure corrected to DFT's, to 45% of their starting temperature, and then to 300 K in a few ps. VASP, in r²SCAN+rVV10 without spin, then relaxed each glass's atoms and volume at 0 K. Springs kept the hot anions from pairing. So fast a quench leaves more disorder than a real glass has, and the composition may really crystallise or unmix.", "caution": "Some of these results are doubtful; see the notes after them.", "cells": 6, "density": {"method": "The volume that VASP's r²SCAN+rVV10 gave after the learned potential's quench.", "known_error": "It was 4% from the measured density (root mean square) in 45 oxide glasses and dense films.", "caution": "Some of these results are doubtful; see the notes after them.", "g_per_cm3": 2.43, "notes_on_the_results": {"caution": ["In cell 1, 11% of the volume lies over 2.2 Å from any atom, where another cell of this glass has 0%. Such holes can put the density, the conductivity and the dielectric constants far under a dense film's."]}}, "thermal_conductivity": {"method": "Calculated by the harmonic theory of Allen and Feldman, in r²SCAN+rVV10 without spin, by our plane-wave PAW DFT code. That relaxed each cell's atoms again at its volume, to 0.003 eV/Å, and found its force constants by perturbation theory, at 500 eV and Γ. They were interpolated to 4×4×4 wavevectors, with the long-ranged forces of the Born charges. A mode's diffusivity sums its couplings to the others by the heat flux, and we gave that sum's delta function a Gaussian's standard deviation of 1.7 to 1.8 meV, which is four spacings of the lower half of the modes. The modes have Bose–Einstein statistics, and the structure is frozen at every temperature. Anharmonicity, the long free paths of sound waves, any electrons' heat and a film's interfaces are left out.", "known_error": "It usually reads low, and it failed its check on films. For about 55 bulk oxide glasses at room temperature, it gave a median 0.8 of the measured value, and 0.65 to 1.1 for eight in ten. About a quarter of those were measured as diffusivities, which we multiplied by our own heat capacities. For 19 oxide and nitride films the median was 0.8 too, but that range was 0.5 to 1.6, and it predicted the changes between one laboratory's films no better than assuming none. In–Zn and In–Ga–Zn oxides read 0.45 to 0.75, and no oxide of Hf or Zr could be checked. Other temperatures are nearly unchecked, and the cold values can be much lower still, as Si₃N₄'s was at 100 K.", "numerical_tests": "In tests on three to fourteen oxide cells each, other k-points, a higher cutoff or HSE06 moved the value at 300 K by under 2%. Twice the atoms moved Al₂O₃'s by 2%, and SiO₂'s by −1 ± 8%. VASP's force constants, with our own sum, agreed within 3% in two cells.", "at_300_k_w_per_m_k": 0.936, "its_standard_error_over_the_cells": 0.05, "by_cell_at_300_k_w_per_m_k": {"1": 0.767, "2": 1.05, "3": 1.06, "4": 0.873, "5": 0.932, "6": 0.934}, "thermal_diffusivity_at_300_k_mm2_per_s": 0.521, "by_temperature_w_per_m_k": {"100 K": 0.411, "150 K": 0.604, "200 K": 0.747, "250 K": 0.854, "300 K": 0.936, "400 K": 1.05, "500 K": 1.12, "600 K": 1.17}}, "minimum_thermal_conductivity": {"method": "Cahill and Pohl's formula, for comparison, with the speeds of sound from Voigt's averages of VASP's r²SCAN+rVV10 elastic constants. For those a learned potential proposed how the ions follow a strain.", "known_error": "For about 75 oxides and nitrides, the value at 300 K was a median 1.0 times the measured one, and 0.7 to 1.6 for eight in ten. Such cells' Young's moduli average about a fifth under the measured ones, so the speeds are probably a tenth low.", "longitudinal_and_transverse_speeds_km_per_s": [7.01, 4.1], "at_300_k_w_per_m_k": 1.2, "at_high_temperature_w_per_m_k": 1.5}, "thermodynamics": {"method": "Our harmonic sums over the same r²SCAN+rVV10 modes of our DFT code, at constant volume.", "known_error": "They weren't checked against measurements. They leave out anharmonicity, expansion, the glass transition and the configurational entropy.", "heat_capacity_j_per_g_k": {"100 K": 0.231, "150 K": 0.384, "200 K": 0.519, "250 K": 0.636, "300 K": 0.737, "400 K": 0.892, "500 K": 1.0, "600 K": 1.07}, "vibrational_entropy_at_300_k_j_per_k_and_mole_of_atoms": 12.2, "zero_point_energy_mev_per_atom": 111.0}, "vibrations": {"method": "Our sums over the same harmonic r²SCAN+rVV10 modes and Allen–Feldman diffusivities of our DFT code, with the cells pooled. A participation ratio is 1 where all atoms share a mode's energy equally.", "known_error": "They weren't checked against measurements. In four cells of various glasses, VASP's wavenumbers agreed within about 5 cm⁻¹ (root mean square). So small a cell describes the lowest band poorly, and overstates a localised mode's participation ratio.", "columns": ["per cent of the modes", "their mean diffusivity in mm²/s", "per cent of the conductivity at 300 K", "their mean participation ratio at Γ", "per cent of the infrared intensity at Γ, by the Born charges of every cell"], "by_wavenumber_per_cm": {"0 to 100": [3.7, 1.021, 12.7, 0.38, 0.0], "100 to 200": [10.1, 0.764, 25.2, 0.47, 0.2], "200 to 300": [11.2, 0.617, 21.0, 0.47, 1.0], "300 to 400": [12.4, 0.509, 17.1, 0.48, 3.0], "400 to 500": [11.1, 0.384, 10.2, 0.44, 6.9], "500 to 600": [6.8, 0.31, 4.2, 0.38, 3.4], "600 to 700": [6.5, 0.305, 3.2, 0.31, 3.8], "700 to 800": [7.1, 0.289, 2.6, 0.33, 7.0], "800 to 900": [7.4, 0.196, 1.5, 0.25, 12.4], "900 to 1000": [6.2, 0.152, 0.7, 0.18, 17.0], "1000 to 1100": [6.7, 0.204, 0.8, 0.19, 18.8], "1100 to 1200": [5.4, 0.25, 0.6, 0.17, 11.5], "1200 to 1300": [2.6, 0.188, 0.2, 0.09, 5.2], "1300 to 1400": [1.6, 0.172, 0.1, 0.05, 5.8], "1400 to 1500": [0.7, 0.098, 0.0, 0.03, 2.2], "1500 to 1600": [0.1, 0.049, 0.0, 0.02, 0.7], "1600 to 1700": [0.1, 0.045, 0.0, null, 0.0], "1700 to 1800": [0.1, 0.026, 0.0, 0.02, 0.2], "1900 to 2000": [0.1, 0.03, 0.0, 0.02, 0.7], "2000 to 2100": [0.1, 0.002, 0.0, 0.02, 0.1]}}, "dielectric_response": {"method": "Perturbation theory in r²SCAN+rVV10 by our DFT code, on a shifted 2×2×2 mesh, with the ions' part from the harmonic modes at Γ. One soft mode can dominate that part in a cell, so these are medians over every cell.", "known_error": "These weren't themselves checked against measurements. In 356 oxide cells both constants were a median 2% above those of a method in VASP, whose static constant erred by about 25% against measured oxides. That one was 1.6 to 1.8 times too high for five of nine films with much La or Zr, and only 0.4 to 0.6 of the four highest measured constants, those of Nb₂O₅, SrTa₂O₆, LaLuO₃ and a bismuth borate.", "electronic_dielectric_constant": 2.58, "static_dielectric_constant": 4.83, "mean_born_charges_e": {"B": 2.09, "N": -2.01, "O": -1.69, "Si": 3.2}}, "notes_on_the_results": {"caution": ["In these cells, as last relaxed in r²SCAN+rVV10 by our DFT code, boron has only two neighbours within 2 Å at 4 of 39 sites. The learned potential's fast quench often leaves such atoms, which a real glass needn't have. In r²SCAN+rVV10, cells with them typically have a harmonic mode at 1,800 to 2,100 cm⁻¹, which cells without them lack."]}, "run_times": ["r²SCAN+rVV10 relaxation, perturbation theory with a field and Allen–Feldman sums in our DFT code, 6 runs (97 to 100 atoms): 260 to 417 s each on 16 vCPUs (AMD EPYC)."]}